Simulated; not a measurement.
{"formula": "YGa2", "space_group": "P6/mmm", "property": "relaxed structure and ground state", "method": {"name": "optB86b-vdW", "program": "VASP 6.6.1", "in_general": "The crystal is relaxed with density functional theory in VASP, a plane-wave PAW code, using optB86b-vdW, a nonlocal van der Waals functional, with spin. DFT starts from a learned potential's guess (PET-MAD or PET-OMat) where that lies near the starting structure, and from the starting structure too where the guess goes far. A few collinear magnetic orders are tried wherever a moment survives, and the relaxation keeps the starting symmetry unless such an order lowers it. All this is at 0 K, for perfectly ordered crystals, without zero-point energy, spin–orbit coupling or a Hubbard U. VASP gives the energies, forces and stresses, and our own optimiser moves the atoms and the cell, with the stress corrected for the finite cutoff."}, "values": {"volume_Å3_per_atom": 20.62, "density_g_per_cm3": 6.13, "formation_energy_eV_per_atom": -0.696, "band_gap_eV": 0.0, "magnetic_order": "none"}, "structure": {"cell": {"a": 4.191, "c": 4.067}, "sites": [["Y", "1a", 0, 0, 0], ["Ga", "2d", "1/3", "2/3", 0.5]], "relaxed_in": "optB86b-vdW", "starting_structure": "a measured one from the Crystallography Open Database", "before_relaxation": {"space_group": "P6/mmm", "cell": {"a": 4.217, "c": 4.111}, "sites": [["Y", "1a", 0, 0, 0], ["Ga", "2d", "1/3", "2/3", 0.5]]}}, "measured": ["Measured at an unlisted temperature: a = 4.217 Å and c = 4.111 Å (Yatsenko et al., Journal of the Less-Common Metals 64, 185, 1979; COD 1523117). The relaxed volume is 2.3% smaller."], "notes_on_the_results": {"notes": ["Relaxed YGa₂: space group P6/mmm, 3 atoms in the primitive cell, 20.62 Å³ per atom, 6.13 g/cm³", "Neighbours: Y has 12 Ga at 3.16 Å. Ga has 3 Ga at 2.42 Å and 6 Y at 3.16 Å.", "Formation energy: −0.696 eV per atom, from hcp Y (space group P6_3/mmc) and α-Ga (space group Cmce).", "Magnetism: no moments. No lower state came from starting with parallel spins.", "Band gap (optB86b-vdW): none, so it is a metal. The density of states at the Fermi level, averaged over about 0.1 eV, is 0.41 per eV per atom."]}, "run_times": {"this_calculation": ["VASP, optB86b-vdW single point, 3 runs (3 atoms, light settings): from 20 s (8×8×8 k-mesh) to 48 s (5×5×5 k-mesh, spin-polarised) on 16 vCPUs, summing to 1.7 min.", "The learned potential PET-OMat, finite-difference Hessian to precondition DFT's relaxation, 2 runs (3 atoms): 9 to 11 s each on 4 vCPUs (AMD EPYC).", "VASP, optB86b-vdW relaxation, 2 runs (3 atoms, 3 steps): 52 s (7×7×7 k-mesh) and 2.1 min (13×13×13 k-mesh) on 16 vCPUs (AMD EPYC).", "VASP, optB86b-vdW single point with band energies (3 atoms, 10×10×10 k-mesh, bands at 171 k-points): 62 s on 16 vCPUs (Intel Xeon).", "Together these used 94 vCPU-minutes."]}}